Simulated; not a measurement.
{"material": "amorphous Ge₀.₆Sc₀.₄O₁.₈ on GaN", "family": "amorphous insulators on GaN and silicon carbide", "design": {"channel": "GaN", "host": "Ge", "guest": "Sc", "share": 0.4, "nitrogen": 0}, "what": "one cell of amorphous Ge₀.₆Sc₀.₄O₁.₈", "formula": "Sc16Ge24O72", "method": "Quenched from the melt with the learned potential PET-MAD, which also gave the vibrations, and relaxed with its cell in r²SCAN (our DFT code). The gap with vibrations is from one snapshot, so its difference from the gap at rest is noisy. A gap is at Γ. It passes over one filled level for every 20 anions, and up to as many empty ones that are spread over fewer than ten atoms. The optical permittivity is from r²SCAN in VASP.", "check_against_measurements": {"summary": "Barriers for holes were compared with 18 photoemission values from three groups, mostly of simple oxides on GaN. A change of insulator within one group's values was 0.63 eV off, against 1.03 eV for predicting no change, but among the metal oxides alone it was hardly better than predicting no change. Barriers for electrons failed the same check (1.6 eV off, no better than no change), and oxynitrides, the interface's own dipole and the other properties are unchecked.", "properties": {"barrier for holes": {"bar": "missed, with an error in a change of 0.63 eV, where 0.5 was allowed and predicting no change gives 1.03", "least_change_taken_as_resolved": "0.65 eV"}}, "failed": {"barrier for electrons": "an error in a change of 1.63 eV, against a bar of 0.50 and 1.60 for predicting no change"}}, "known_limit": "Against 12 measured cases on GaN and SiC, ten of this method's conduction edges were within about 0.8 eV, as often high as low. MgO's was about 3 eV too low, and that of an oxide of Al and Ti 1.5 eV too high. So a change in the barrier for electrons between insulators was no better than predicting none.", "caveats": ["By our own rule, a cell is partly crystallised if its cations' strongest Bragg peak is over half a perfect crystal's. Glassy ones have 0.15 to 0.4 of it, and some lie between.", "The hybrid's gaps of these glasses can miss those of real films by about 2 eV either way. Silica's is 9.9 eV against a measured 8.9 (Afanas'ev and Stesmans, 2000), and MgO's barriers on GaN are 2.3 eV for holes and 0.1 for electrons, against a measured 1.2 and 2.8 (Supardan and colleagues, 2019)."], "quench_ps": 14.7, "partly_crystallised": false, "density_g_cm3": 3.667, "optical_permittivity_zz": 3.009, "gap_ev": {"r2scan": 3.951, "hse06": 5.066, "dielectric_dependent_pbe0": 6.642, "dielectric_dependent_pbe0_with_vibrations": 6.195}, "cations": {"Ge": {"anions_around": 4.25, "median_bond_angstrom": 1.764}, "Sc": {"anions_around": 5.625, "median_bond_angstrom": 2.127}}, "largest_force_left_ev_angstrom": 0.042, "structure_from_learned_potential": {"lattice_angstrom": [[11.79, 0.0, 0.0], [0.0, 11.79, 0.0], [0.0, 0.0, 11.79]], "sites_fractional": [["O", 0.643, 0.776, 0.8338], ["Ge", 0.4045, 0.6814, 0.2275], ["Ge", 0.8611, 0.897, 0.7382], ["Ge", 0.162, 0.3628, 0.528], ["Sc", 0.4139, 0.9004, 0.0976], ["O", 0.2092, 0.4895, 0.0211], ["O", 0.2179, 0.7811, 0.6607], ["O", 0.2967, 0.4147, 0.8058], ["Sc", 0.1244, 0.7554, 0.8011], ["O", 0.1089, 0.5701, 0.7987], ["O", 0.0545, 0.393, 0.6261], ["Sc", 0.2229, 0.0982, 0.4037], ["Ge", 0.7456, 0.7766, 0.9441], ["O", 0.9713, 0.8029, 0.7633], ["O", 0.8191, 0.4001, 0.0014], ["O", 0.873, 0.7946, 0.0471], ["O", 0.445, 0.2632, 0.749], ["O", 0.2907, 0.0214, 0.0771], ["O", 0.5578, 0.0271, 0.7683], ["Ge", 0.0081, 0.5056, 0.7074], ["Sc", 0.1574, 0.9517, 0.9836], ["Sc", 0.1221, 0.562, 0.2845], ["Ge", 0.8999, 0.5971, 0.5005], ["Ge", 0.6532, 0.1458, 0.476], ["O", 0.5846, 0.8578, 0.5269], ["O", 0.9846, 0.6047, 0.3779], ["Sc", 0.6052, 0.6098, 0.786], ["O", 0.0392, 0.6946, 0.1933], ["O", 0.8937, 0.3545, 0.3325], ["Ge", 0.229, 0.5203, 0.8791], ["O", 0.8338, 0.7334, 0.4669], ["Ge", 0.0475, 0.0635, 0.7444], ["O", 0.5326, 0.1441, 0.561], ["O", 0.7189, 0.8567, 0.2938], ["O", 0.7751, 0.016, 0.14], ["O", 0.1172, 0.4159, 0.2067], ["Sc", 0.8915, 0.013, 0.0041], ["O", 0.1366, 0.9975, 0.6374], ["Sc", 0.4381, 0.8839, 0.4373], ["O", 0.3034, 0.602, 0.3062], ["Ge", 0.0006, 0.717, 0.0522], ["O", 0.7577, 0.6232, 0.9107], ["Ge", 0.0354, 0.9887, 0.2583], ["Sc", 0.4156, 0.4214, 0.664], ["O", 0.9106, 0.0318, 0.6973], ["O", 0.6588, 0.4624, 0.3392], ["O", 0.9329, 0.8955, 0.3121], ["O", 0.1984, 0.4857, 0.4423], ["Sc", 0.5915, 0.1505, 0.188], ["Ge", 0.9206, 0.289, 0.994], ["O", 0.3639, 0.0262, 0.4275], ["O", 0.6519, 0.7966, 0.0594], ["O", 0.036, 0.9801, 0.1091], ["O", 0.4349, 0.1972, 0.1595], ["O", 0.7486, 0.8618, 0.6496], ["Ge", 0.7485, 0.3423, 0.3304], ["O", 0.776, 0.6333, 0.2187], ["O", 0.6779, 0.6467, 0.6271], ["O", 0.0409, 0.3628, 0.935], ["O", 0.4321, 0.8461, 0.9401], ["O", 0.8876, 0.4753, 0.7862], ["O", 0.369, 0.7155, 0.4821], ["O", 0.5278, 0.605, 0.2064], ["O", 0.8073, 0.4888, 0.5185], ["O", 0.6216, 0.0862, 0.34], ["O", 0.1206, 0.2532, 0.4397], ["O", 0.7766, 0.0677, 0.4916], ["Ge", 0.8638, 0.52, 0.9272], ["Ge", 0.4107, 0.7007, 0.9448], ["Ge", 0.6524, 0.6015, 0.2866], ["O", 0.6226, 0.6588, 0.4226], ["O", 0.3312, 0.0858, 0.7137], ["O", 0.4519, 0.4724, 0.486], ["O", 0.2259, 0.9075, 0.833], ["O", 0.1085, 0.785, 0.9779], ["O", 0.4265, 0.8231, 0.2685], ["Ge", 0.4803, 0.1285, 0.6996], ["Sc", 0.026, 0.2689, 0.2876], ["Ge", 0.2664, 0.9437, 0.6928], ["Sc", 0.2631, 0.2466, 0.7642], ["O", 0.2054, 0.1768, 0.2499], ["O", 0.4708, 0.7138, 0.7236], ["O", 0.572, 0.4685, 0.6875], ["O", 0.8576, 0.1662, 0.953], ["O", 0.5534, 0.9836, 0.1378], ["O", 0.989, 0.6201, 0.6159], ["O", 0.3918, 0.8889, 0.6258], ["O", 0.3121, 0.5692, 0.6227], ["O", 0.9793, 0.5832, 0.9939], ["O", 0.035, 0.0177, 0.8898], ["Ge", 0.3522, 0.72, 0.6355], ["Ge", 0.6961, 0.7579, 0.5302], ["Ge", 0.1308, 0.3619, 0.0614], ["Sc", 0.6359, 0.5009, 0.5282], ["O", 0.3528, 0.7164, 0.0914], ["O", 0.1569, 0.9636, 0.3332], ["O", 0.107, 0.1951, 0.7585], ["O", 0.009, 0.2604, 0.1134], ["O", 0.6844, 0.2923, 0.4607], ["O", 0.2835, 0.6604, 0.8702], ["Ge", 0.6783, 0.9019, 0.1596], ["Ge", 0.2954, 0.1654, 0.1334], ["O", 0.7063, 0.2665, 0.2124], ["O", 0.8052, 0.9116, 0.8827], ["Ge", 0.3357, 0.562, 0.4632], ["Sc", 0.8038, 0.0148, 0.3368], ["Sc", 0.5691, 0.8713, 0.7133], ["Sc", 0.8864, 0.7352, 0.291], ["O", 0.2332, 0.2531, 0.0277], ["O", 0.956, 0.1103, 0.2994], ["O", 0.5021, 0.5913, 0.9233], ["O", 0.2799, 0.314, 0.6021]]}, "structure_after_r2scan": {"lattice_angstrom": [[11.722, 0.111, 0.027], [0.111, 11.906, -0.048], [0.027, -0.048, 11.728]], "sites_fractional": [["O", 0.6417, 0.7786, 0.8352], ["Ge", 0.4035, 0.6768, 0.2304], ["Ge", 0.86, 0.8986, 0.737], ["Ge", 0.1635, 0.3611, 0.5283], ["Sc", 0.408, 0.8979, 0.1083], ["O", 0.2068, 0.4881, 0.0217], ["O", 0.2174, 0.7813, 0.6581], ["O", 0.2972, 0.4149, 0.8076], ["Sc", 0.125, 0.756, 0.7991], ["O", 0.1093, 0.5718, 0.7961], ["O", 0.0543, 0.3914, 0.6271], ["Sc", 0.2249, 0.0987, 0.3998], ["Ge", 0.7456, 0.7797, 0.9449], ["O", 0.9712, 0.8044, 0.7601], ["O", 0.8204, 0.4065, 0.0034], ["O", 0.8721, 0.7956, 0.0486], ["O", 0.4443, 0.2609, 0.7532], ["O", 0.2885, 0.0222, 0.0769], ["O", 0.5586, 0.0254, 0.7659], ["Ge", 0.0082, 0.5065, 0.7065], ["Sc", 0.1571, 0.9532, 0.9816], ["Sc", 0.124, 0.5601, 0.2809], ["Ge", 0.9015, 0.5953, 0.4969], ["Ge", 0.6544, 0.1474, 0.4768], ["O", 0.5842, 0.8567, 0.5245], ["O", 0.9859, 0.6019, 0.3738], ["Sc", 0.6055, 0.6124, 0.7888], ["O", 0.042, 0.6946, 0.1916], ["O", 0.8937, 0.3531, 0.3304], ["Ge", 0.2275, 0.5215, 0.8801], ["O", 0.835, 0.7314, 0.465], ["Ge", 0.045, 0.0654, 0.743], ["O", 0.5325, 0.1492, 0.5619], ["O", 0.7242, 0.8575, 0.2948], ["O", 0.7666, 0.0192, 0.1388], ["O", 0.1179, 0.4132, 0.2065], ["Sc", 0.8885, 0.0178, 0.0021], ["O", 0.1352, 0.9983, 0.6354], ["Sc", 0.4339, 0.8799, 0.4413], ["O", 0.3041, 0.5973, 0.3089], ["Ge", 0.0022, 0.7195, 0.0509], ["O", 0.7586, 0.6271, 0.9132], ["Ge", 0.0372, 0.9872, 0.256], ["Sc", 0.4178, 0.4171, 0.6665], ["O", 0.9073, 0.0326, 0.6979], ["O", 0.6582, 0.4606, 0.338], ["O", 0.9374, 0.8947, 0.3107], ["O", 0.1999, 0.482, 0.4438], ["Sc", 0.596, 0.1477, 0.1839], ["Ge", 0.919, 0.2917, 0.9935], ["O", 0.3657, 0.0255, 0.427], ["O", 0.6509, 0.7999, 0.0612], ["O", 0.0322, 0.9817, 0.1061], ["O", 0.4381, 0.1951, 0.1522], ["O", 0.7486, 0.8605, 0.6486], ["Ge", 0.7481, 0.3399, 0.3285], ["O", 0.779, 0.6316, 0.2195], ["O", 0.6752, 0.6496, 0.6277], ["O", 0.0396, 0.3637, 0.9337], ["O", 0.4239, 0.8451, 0.9498], ["O", 0.8872, 0.4796, 0.7862], ["O", 0.3723, 0.7092, 0.4845], ["O", 0.5299, 0.6045, 0.2048], ["O", 0.8078, 0.4907, 0.5164], ["O", 0.6269, 0.09, 0.3393], ["O", 0.1225, 0.2523, 0.4401], ["O", 0.7772, 0.0663, 0.4947], ["Ge", 0.866, 0.5237, 0.9289], ["Ge", 0.4065, 0.701, 0.9499], ["Ge", 0.6549, 0.5979, 0.2854], ["O", 0.6241, 0.6577, 0.4212], ["O", 0.3299, 0.0867, 0.7143], ["O", 0.4541, 0.4685, 0.4874], ["O", 0.226, 0.9079, 0.831], ["O", 0.1077, 0.7888, 0.976], ["O", 0.4219, 0.8168, 0.2738], ["Ge", 0.4793, 0.1275, 0.7], ["Sc", 0.028, 0.2671, 0.2864], ["Ge", 0.2662, 0.9463, 0.6917], ["Sc", 0.2612, 0.2483, 0.7678], ["O", 0.2086, 0.1798, 0.2476], ["O", 0.4685, 0.7169, 0.7275], ["O", 0.5714, 0.4726, 0.6893], ["O", 0.8539, 0.1712, 0.9536], ["O", 0.546, 0.9795, 0.1507], ["O", 0.9905, 0.6179, 0.6128], ["O", 0.3909, 0.8895, 0.6241], ["O", 0.313, 0.5673, 0.6259], ["O", 0.983, 0.5867, 0.9915], ["O", 0.033, 0.0205, 0.8886], ["Ge", 0.3514, 0.7158, 0.6376], ["Ge", 0.6964, 0.7565, 0.5282], ["Ge", 0.1308, 0.361, 0.0598], ["Sc", 0.636, 0.5044, 0.5295], ["O", 0.3468, 0.7116, 0.0965], ["O", 0.1638, 0.9649, 0.3242], ["O", 0.106, 0.1945, 0.7575], ["O", 0.0093, 0.2606, 0.111], ["O", 0.6873, 0.2907, 0.4602], ["O", 0.2814, 0.6596, 0.8726], ["Ge", 0.6759, 0.9027, 0.1632], ["Ge", 0.2977, 0.1658, 0.129], ["O", 0.7071, 0.2653, 0.2091], ["O", 0.8043, 0.9135, 0.8831], ["Ge", 0.3361, 0.5577, 0.466], ["Sc", 0.8061, 0.0147, 0.3384], ["Sc", 0.5683, 0.8698, 0.7111], ["Sc", 0.8874, 0.7361, 0.2888], ["O", 0.235, 0.2528, 0.0225], ["O", 0.9583, 0.1093, 0.2996], ["O", 0.5026, 0.5948, 0.9261], ["O", 0.2812, 0.3131, 0.6041]]}, "run_times": ["r²SCAN and HSE06 on the channel's crystal in our DFT code (4 atoms): 11 s on 16 vCPUs (Intel Xeon).", "melt, quench and vibrations of the glass with PET-MAD, 6 runs (112 atoms): 1,187 to 1,273 s each on 4 vCPUs (Intel Xeon).", "r²SCAN relaxation of the glass in our DFT code, 6 runs (112 atoms): 120 to 561 s each on 16 vCPUs (AMD EPYC).", "levels of the glass in our DFT code, once with HSE06 and twice with dielectric-dependent PBE0, 6 runs (112 atoms): 342 to 912 s each on 16 vCPUs (AMD EPYC, Intel Xeon).", "melt and quench of the insulator on the channel with PET-MAD, 10 runs (289 atoms): 806 to 1,917 s each on 16 vCPUs (AMD EPYC, Intel Xeon).", "r²SCAN relaxation of the stack in our DFT code, 10 runs (379 atoms): 399 to 1,621 s each on 16 vCPUs (AMD EPYC, Intel Xeon)."]}